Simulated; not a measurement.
{"formula": "TiOCl", "space_group": "Pmmn", "property": "electronic permittivity and Born charges", "method": {"name": "HSE06 perturbation theory, with the ions held, on the structure from r²SCAN+U+rVV10 (U = 1.4 eV on Ti), in its magnetic order and averaged over that order's domains", "program": "dft", "known_error": "In our tests of HSE06 on 15 magnetic insulators, beside four in which it gave no value or didn't finish, the electronic permittivity was typically 6% from the measured one, and no crystal's mean error was much over 10%, except in two compounds of Eu, whose values were 20 and 51% too high, but no tested crystal was made of layers or chains."}, "notes": ["The indices and the reflectance, at normal incidence, hold well below the gap and above the vibrations, and the polarisability is by Clausius and Mossotti's relation. A single permittivity is a mean over directions, and the single index and the reflectance follow from the mean electronic permittivity. The principal indices are listed lowest first, and the birefringence is their spread.", "Tensors have x along a and y in the plane of a and b, and a Born tensor is that of the atom at its site's listed position, with a row for each direction of the field.", "The structure's stability wasn't tested in HSE06.", "The remaining notes are on the crystal's structure and ground state.", "r²SCAN+U+rVV10 can choose the wrong magnetic order, or give one to a crystal that really has none.", "A U can give moments to a compound with one d electron that really has none, as it does the metal SrVO₃, and VO₂, whose ions really pair."], "caution": "Some of these results are doubtful; see the notes after them.", "structure": {"origin_choice": 2, "cell": {"a": 3.414, "b": 3.774, "c": 7.973}, "sites": [["Ti", "2a", 0.25, 0.25, 0.1204], ["O", "2b", 0.25, 0.75, 0.0549], ["Cl", "2b", 0.25, 0.75, 0.6654]], "relaxed_in": "r²SCAN+U+rVV10 (U = 1.4 eV on Ti)", "starting_structure": "a measured one from the Crystallography Open Database"}, "values": {"electronic_permittivity": 3.75, "refractive_index": 1.94, "principal_refractive_indices": [1.82, 1.984, 1.999], "birefringence": 0.178, "reflectance_below_the_gap": 0.102, "electronic_polarisability_Å3_per_formula_unit": 5.86, "electronic_permittivity_tensor": [[3.99, 0, 0], [0, 3.93, 0], [0, 0, 3.31]], "born_charges_e": [{"site": "Ti", "mean": 3.55, "tensor": [[3.5, 0, 0], [0, 4.83, 0], [0, 0, 2.32]]}, {"site": "O", "mean": -2.58, "tensor": [[-2.04, 0, 0], [0, -4.34, 0], [0, 0, -1.36]]}, {"site": "Cl", "mean": -0.97, "tensor": [[-1.46, 0, 0], [0, -0.49, 0], [0, 0, -0.97]]}]}, "ground_state": {"method": "r²SCAN+U+rVV10", "program": "dft", "energy_above_hull_meV_per_atom": 0, "magnetic_order": "antiferromagnetic"}, "notes_on_the_results": {"notes": ["Light that passes straight through the layers has indices of 1.984 and 1.999, which differ by 0.015.", "Where the gap without exact exchange is narrow or closed, as it is here, HSE06's electronic permittivity can be far off."]}, "run_times": {"this_property": ["HSE06 single point (12 atoms, 48 k-points, spin-polarised): 7.7 min on 16 vCPUs (Intel Xeon).", "HSE06 DFPT permittivity and Born charges with their ground state (12 atoms, 48 k-points, further k-points of its own for the field's response, spin-polarised): 7.5 min on 32 vCPUs (Intel Xeon).", "Together these used 6.0 vCPU-hours."]}}